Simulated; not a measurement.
{"material": "amorphous SiO₂/largely crystalline HfO₂ with an oxide layer of 75% Li and 25% Al", "family": "dipole layers between amorphous silica and largely crystalline hafnia", "design": {"dopant": "Al", "codopant": "Li", "share": 75}, "added_cations_1e14_per_cm2": {"Al": 1.81, "Li": 5.44}, "method": "Learned potentials made this structure. NEP89 quenched the two films, and PET-MAD relaxed them, and then, with every mass set to 25 u, melted the middle of the stack at 5000 K, held it at 3200 K for 4.5 ps, cooled it to 1400 K in 9 ps and then to 100 K, and relaxed it. r²SCAN at 500 eV (PAW, Γ point, dipole correction) then relaxed it for up to 12 steps, towards 0.12 eV/Å. Atoms tagged 0 stayed where the potentials put them, and those tagged 2 moved as one body. The undoped stacks' and crystalline oxides' values were calculated beforehand in the DFT code, with the same PAW files. A threshold shift is the vacuum step of a blank, which is the same stack with a layer of HfO₂, less this stack's.", "check_against_measurements": "This method missed its check: for six elements, differences between mean shifts were 0.32 V off, where 0.25 was allowed and predicting no change gives 0.44. That supports a large change's direction, and not its size. The other quantities are unchecked. Measured with Al alone, in other stacks: +40 mV for each 10¹⁴/cm² (Suarez-Segovia et al., IEEE Electron Device Letters), and +0.12 V for 0.56 nm of its oxide (Zheng et al., IEEE Transactions on Electron Devices, 2022). No measured shift was compared for Li.", "limits": "There is no silicon channel, gate metal or fixed charge, and the layer was put at the interface by hand. The potentials have no explicit long-range electrostatics. PET-MAD's energies favour large dipoles more than r²SCAN's do, so it probably exaggerates differences between layers. The slab's free faces can set its gap. The melt's height is fixed by an assumed volume for each oxide, which the added thickness mostly repeats.", "note": "This is one small glass. Its step scatters from glass to glass by 0.6 to 1.2 V, depending on the layer, so only the mean of many is a prediction. A state's shares are as the DFT code divides it among the atoms, and another division would give other shares.", "zero_of_the_shifts": "The blank only adds HfO₂ to HfO₂, which should shift nothing, yet its vacuum step lies 0.26 ± 0.05 V from that of the stack with no layer, for an unknown cause. So the zero of these shifts is unsure by about that much, and those from the blank were mostly more negative than the measured ones.", "threshold_shift_of_all_cells_V": {"mean": -0.633, "standard_error": 0.081, "cells": 126, "mean_from_the_stack_with_no_layer": -0.372}, "r2SCAN": {"vacuum_step_hafnia_less_silica_eV": -1.106, "slab_gap_eV": 4.201, "highest_filled_state_shares": {"Si": 0.03, "O": 0.94, "Hf": 0.0, "Li": 0.02, "Al": 0.01}, "lowest_empty_state_shares": {"Si": 0.0, "O": 0.42, "Hf": 0.57, "Li": 0.0, "Al": 0.0}, "threshold_shift_V": -0.29, "largest_force_left_eV_per_angstrom": 0.087, "dopants": {"Al": {"effective_coordination_number": 4.3, "oxygen_bond_angstrom": 1.805, "share_of_its_oxygens_on_Si": 0.67, "share_of_its_oxygens_on_Hf": 0.56}, "Li": {"effective_coordination_number": 3.02, "oxygen_bond_angstrom": 1.953, "share_of_its_oxygens_on_Si": 0.67, "share_of_its_oxygens_on_Hf": 0.5}}, "Si_O_Si_bridges": 38, "oxygens_on_one_Si": 20, "O_O_bonds": 0}, "structure_from_the_learned_potentials": {"cell_angstrom": [10.5, 10.5, 28.0], "elements": "Si O O Si O O O O O O O O O O Si O O O O Si O Si O Si O O O Si O O Si O Si Si O O O O O Si O O Si Si Si Si Si O O O O O O Si Si O O O Si Si Si Si O O O O O O Si Si O O O O Hf O O Hf Hf O O Hf O O O O O Hf Hf O O Hf Hf O O Hf O O O O O Hf O O O Hf Hf Hf O O Hf O O O Hf O O O O O O O O Hf O Hf Hf Hf Hf O O O O O O O O Hf Hf Hf Hf O O O O Li Li O Li Li O Al Li O Al Li O O", "tags": "10011111001101001000000010101101100110010001010000011001001111001111100122122122222111111222112121112121222112121222112211221121211122121222111111111111111111", "positions_angstrom": [[5.722, 4.833, 9.951], [6.033, 1.217, 6.475], [3.886, 8.082, 8.791], [3.98, 3.795, 13.8], [2.643, 2.184, 10.122], [8.535, 7.439, 11.707], [0.09, 1.255, 13.419], [6.767, 3.572, 9.938], [4.447, 2.524, 8.202], [1.002, 2.716, 5.438], [2.076, 4.767, 11.115], [8.442, 2.094, 11.64], [8.086, 0.843, 8.161], [1.662, 7.426, 10.024], [3.244, 1.565, 8.731], [6.092, 9.52, 8.007], [4.73, 0.168, 12.917], [9.304, 9.105, 8.21], [6.905, 5.936, 6.204], [1.547, 9.244, 6.042], [5.449, 5.414, 8.454], [9.769, 4.477, 8.671], [0.288, 3.91, 7.57], [2.596, 6.413, 6.165], [8.553, 0.724, 17.412], [10.462, 9.365, 5.763], [10.364, 0.624, 9.638], [6.982, 0.121, 7.177], [4.719, 5.177, 13.482], [5.003, 2.893, 14.692], [2.14, 1.703, 6.053], [0.484, 6.322, 12.3], [5.394, 9.438, 12.159], [4.805, 9.402, 8.978], [7.857, 9.764, 6.109], [9.222, 3.118, 9.318], [2.159, 7.136, 14.649], [8.753, 5.523, 7.98], [1.642, 5.239, 5.567], [3.09, 3.516, 11.008], [5.622, 3.816, 6.302], [9.032, 7.354, 6.146], [8.516, 5.862, 6.416], [7.578, 1.542, 16.426], [4.952, 2.414, 6.651], [10.477, 10.203, 13.863], [9.152, 8.893, 6.574], [4.192, 6.049, 6.145], [2.104, 0.169, 5.501], [2.278, 7.878, 5.46], [9.487, 4.816, 5.556], [4.351, 4.114, 10.31], [1.558, 9.677, 14.057], [5.515, 5.344, 6.818], [2.284, 7.912, 8.542], [5.271, 9.577, 10.51], [2.138, 6.531, 7.72], [2.01, 1.713, 7.689], [9.057, 10.4, 9.143], [2.207, 8.638, 15.187], [1.082, 6.054, 10.785], [8.202, 3.312, 10.6], [3.814, 0.082, 8.569], [1.738, 9.137, 7.645], [0.112, 5.401, 9.676], [9.71, 9.579, 12.567], [6.062, 5.92, 11.059], [7.006, 9.452, 12.607], [8.356, 9.007, 11.81], [0.465, 4.179, 5.98], [3.65, 2.209, 5.703], [8.255, 9.823, 10.423], [7.255, 10.131, 22.496], [2.007, 3.12, 22.513], [2.142, 8.245, 18.489], [2.007, 10.125, 22.501], [4.45, 6.617, 22.562], [10.391, 10.428, 17.064], [5.879, 3.12, 21.021], [9.694, 3.124, 22.559], [7.254, 3.128, 22.489], [0.634, 10.126, 21.029], [9.696, 6.627, 22.553], [9.016, 4.75, 18.113], [8.196, 1.692, 14.959], [7.03, 6.701, 13.744], [5.501, 3.589, 18.931], [1.087, 5.499, 14.356], [10.117, 6.085, 17.292], [2.007, 6.627, 22.511], [4.45, 3.115, 22.557], [0.636, 3.126, 21.038], [3.62, 4.695, 18.806], [10.336, 4.182, 13.554], [10.02, 4.875, 20.744], [4.776, 10.048, 17.01], [2.043, 8.373, 20.549], [8.772, 7.729, 17.362], [9.603, 6.438, 15.032], [3.414, 9.739, 18.395], [7.291, 8.374, 20.544], [9.03, 2.699, 13.495], [10.018, 8.376, 20.738], [3.314, 6.589, 18.437], [2.046, 4.878, 20.556], [8.549, 8.375, 22.126], [3.299, 1.368, 22.134], [8.838, 5.799, 12.828], [0.931, 4.846, 16.333], [7.293, 4.883, 20.54], [2.151, 3.058, 16.589], [4.45, 10.118, 22.56], [6.257, 6.571, 18.874], [9.696, 10.125, 22.552], [8.546, 1.375, 22.123], [7.29, 1.376, 20.538], [3.661, 9.189, 15.596], [6.34, 8.525, 16.542], [10.018, 1.378, 20.739], [4.763, 1.368, 20.738], [0.641, 9.869, 18.844], [0.622, 6.766, 18.83], [4.768, 4.871, 20.746], [3.299, 8.367, 22.135], [6.953, 5.693, 16.388], [7.055, 4.731, 18.195], [8.546, 4.875, 22.126], [7.128, 8.316, 18.443], [5.881, 10.121, 21.027], [2.101, 3.385, 18.516], [2.55, 4.002, 14.601], [0.919, 1.49, 16.567], [2.043, 1.38, 20.55], [4.767, 8.369, 20.744], [7.769, 4.208, 13.654], [7.256, 6.626, 22.505], [3.768, 1.52, 16.939], [0.637, 6.626, 21.034], [5.885, 6.621, 21.032], [3.302, 4.868, 22.14], [7.64, 7.278, 15.54], [4.788, 8.001, 12.566], [6.022, 9.92, 18.764], [6.085, 0.9, 16.146], [8.716, 4.67, 11.254], [10.043, 0.797, 11.44], [2.991, 0.363, 13.251], [3.469, 2.955, 12.486], [2.914, 1.081, 18.861], [6.371, 4.668, 14.708], [4.036, 4.079, 16.9], [5.108, 2.633, 16.49], [5.809, 1.175, 14.014], [6.919, 3.004, 16.902], [5.574, 6.48, 12.638], [0.374, 2.051, 8.725], [1.291, 8.672, 16.588], [9.729, 9.783, 15.225]]}, "structure_after_r2SCAN": {"cell_angstrom": [10.5, 10.5, 28.0], "elements": "Si O O Si O O O O O O O O O O Si O O O O Si O Si O Si O O O Si O O Si O Si Si O O O O O Si O O Si Si Si Si Si O O O O O O Si Si O O O Si Si Si Si O O O O O O Si Si O O O O Hf O O Hf Hf O O Hf O O O O O Hf Hf O O Hf Hf O O Hf O O O O O Hf O O O Hf Hf Hf O O Hf O O O Hf O O O O O O O O Hf O Hf Hf Hf Hf O O O O O O O O Hf Hf Hf Hf O O O O Li Li O Li Li O Al Li O Al Li O O", "tags": "10011111001101001000000010101101100110010001010000011001001111001111100122122122222111111222112121112121222112121222112211221121211122121222111111111111111111", "positions_angstrom": [[5.63, 4.863, 9.956], [6.033, 1.217, 6.475], [3.886, 8.082, 8.791], [3.707, 3.952, 13.746], [2.596, 2.201, 10.101], [8.347, 7.512, 11.665], [-0.183, 1.415, 13.346], [6.669, 3.612, 9.937], [4.447, 2.524, 8.202], [1.002, 2.716, 5.438], [1.962, 4.787, 11.159], [8.269, 2.141, 11.601], [8.086, 0.843, 8.161], [1.64, 7.449, 10.02], [3.244, 1.565, 8.731], [6.092, 9.52, 8.007], [4.562, 0.284, 12.858], [9.304, 9.105, 8.21], [6.905, 5.936, 6.204], [1.547, 9.244, 6.042], [5.449, 5.414, 8.454], [9.769, 4.477, 8.671], [0.288, 3.91, 7.57], [2.596, 6.413, 6.165], [8.183, 0.902, 17.363], [10.462, 9.365, 5.763], [10.31, 0.622, 9.684], [6.982, 0.121, 7.177], [4.372, 5.348, 13.365], [4.732, 3.136, 14.695], [2.14, 1.703, 6.053], [0.351, 6.402, 12.248], [5.248, 9.539, 12.145], [4.805, 9.402, 8.978], [7.857, 9.764, 6.109], [9.169, 3.137, 9.308], [1.875, 7.336, 14.621], [8.753, 5.523, 7.98], [1.642, 5.239, 5.567], [2.987, 3.551, 10.986], [5.622, 3.816, 6.302], [9.032, 7.354, 6.146], [8.516, 5.862, 6.416], [7.239, 1.785, 16.394], [4.952, 2.414, 6.651], [10.217, 10.366, 13.785], [9.152, 8.893, 6.574], [4.192, 6.049, 6.145], [2.104, 0.169, 5.501], [2.278, 7.878, 5.46], [9.487, 4.816, 5.556], [4.229, 4.187, 10.285], [1.296, 9.872, 13.971], [5.515, 5.344, 6.818], [2.284, 7.912, 8.542], [5.235, 9.633, 10.503], [2.138, 6.531, 7.72], [2.01, 1.713, 7.689], [9.022, 10.394, 9.145], [1.914, 8.851, 15.12], [1.01, 6.1, 10.777], [8.118, 3.362, 10.56], [3.814, 0.082, 8.569], [1.738, 9.137, 7.645], [0.097, 5.422, 9.651], [9.53, 9.672, 12.494], [5.951, 5.97, 11.055], [6.855, 9.523, 12.608], [8.182, 9.081, 11.763], [0.465, 4.179, 5.98], [3.65, 2.209, 5.703], [8.105, 9.86, 10.362], [6.869, 10.419, 22.36], [1.621, 3.408, 22.377], [1.788, 8.515, 18.375], [1.621, 10.412, 22.365], [4.065, 6.905, 22.426], [10.024, 10.658, 16.954], [5.494, 3.408, 20.886], [9.309, 3.412, 22.423], [6.869, 3.415, 22.353], [0.248, 10.413, 20.893], [9.31, 6.915, 22.417], [8.674, 5.047, 17.991], [7.928, 1.925, 14.959], [6.739, 6.799, 13.669], [5.12, 3.879, 18.779], [0.859, 5.691, 14.234], [9.784, 6.348, 17.139], [1.621, 6.915, 22.376], [4.065, 3.403, 22.421], [0.251, 3.414, 20.902], [3.229, 4.978, 18.686], [9.982, 4.372, 13.635], [9.634, 5.162, 20.608], [4.426, 10.324, 16.932], [1.657, 8.66, 20.414], [8.452, 8.008, 17.223], [9.263, 6.683, 14.91], [3.042, 10.016, 18.294], [6.906, 8.662, 20.408], [8.758, 2.844, 13.456], [9.632, 8.664, 20.602], [2.964, 6.871, 18.317], [1.66, 5.165, 20.42], [8.164, 8.663, 21.99], [2.913, 1.655, 21.999], [8.538, 5.879, 12.803], [0.622, 5.09, 16.227], [6.907, 5.17, 20.404], [1.777, 3.3, 16.495], [4.064, 10.405, 22.424], [5.928, 6.882, 18.746], [9.31, 10.413, 22.416], [8.16, 1.663, 21.988], [6.904, 1.663, 20.402], [3.358, 9.422, 15.513], [6.028, 8.811, 16.422], [9.633, 1.666, 20.604], [4.377, 1.656, 20.602], [0.274, 10.139, 18.725], [0.261, 7.034, 18.696], [4.383, 5.159, 20.611], [2.913, 8.655, 21.999], [6.64, 5.978, 16.286], [6.719, 5.04, 18.091], [8.161, 5.162, 21.991], [6.81, 8.62, 18.304], [5.495, 10.409, 20.891], [1.717, 3.638, 18.412], [2.24, 4.153, 14.468], [0.553, 1.722, 16.469], [1.657, 1.668, 20.414], [4.381, 8.656, 20.608], [7.402, 4.296, 13.481], [6.87, 6.914, 22.37], [3.425, 1.785, 16.875], [0.251, 6.913, 20.899], [5.5, 6.909, 20.896], [2.916, 5.156, 22.004], [7.323, 7.562, 15.402], [4.578, 8.124, 12.514], [5.655, 10.189, 18.655], [5.753, 1.162, 16.086], [8.666, 4.702, 11.228], [9.83, 0.933, 11.428], [2.786, 0.484, 13.102], [3.333, 2.987, 12.471], [2.48, 1.345, 18.713], [6.122, 4.878, 14.656], [3.643, 4.354, 16.796], [4.771, 2.92, 16.5], [5.477, 1.414, 13.991], [6.615, 3.254, 16.867], [5.323, 6.583, 12.556], [0.368, 2.029, 8.746], [0.96, 8.917, 16.484], [9.412, 9.972, 15.119]]}, "run_times": ["melt and quench of 2 cells with the learned potential PET-MAD, 64 runs (158 atoms): 1,994 to 8,509 s each on 4 vCPUs (AMD EPYC, Intel Xeon).", "r²SCAN relaxation, 126 runs (158 atoms): 89 to 1,089 s each on 16 vCPUs (AMD EPYC, Intel Xeon).", "HSE06 single point, 4 runs (158 atoms): 384 to 628 s each on 16 vCPUs (AMD EPYC, Intel Xeon)."]}